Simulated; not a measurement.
{"formula": "Na2UO4", "space_group": "Pbam", "property": "electric field gradients and quadrupole couplings", "method": {"name": "r²SCAN", "program": "dft", "known_error": "In our tests on 74 crystals, 83 quadrupole couplings of various elements lay typically 10% from the measured ones, and within 25% four times in five, though small ones can be far off."}, "notes": ["The gradients are for atoms at rest. Vzz is the tensor's principal value of largest size. A coupling is the size of eQVzz/h, for the isotope's tabulated quadrupole moment Q (Stone, IAEA, INDC(NDS)-0833, 2021). A site's number counts its element's sites in the structure's order. The gradients are calculated with harder PAW data than usual, which can change the gradients at elements other than U by about a tenth.", "Spin–orbit coupling is left out, which can move the gradients at and beside U. In our tests it moved some heavy elements' by next to nothing, and Bi's in Bi₂Se₃ by over half.", "The remaining notes are on the crystal's structure and ground state.", "Where empty 5f levels set the gap, that in r²SCAN can be far narrower than a hybrid functional's, and we haven't tested it against measurement.", "With spin–orbit coupling a gap in r²SCAN is usually too narrow, so it needn't be nearer the real one than the gap without."], "caution": "Some of these results are doubtful; see the notes after them.", "values": {"sites": {"Na": {"Vzz_1e21_V_per_m2": -0.6, "asymmetry": 0.6, "isotope": "23Na", "quadrupole_coupling_size_MHz": 1.51, "highest_NQR_line_MHz": 0.8}, "U": {"Vzz_1e21_V_per_m2": -84.3, "asymmetry": 0.12, "Vzz_axis": "along c"}, "O1": {"Vzz_1e21_V_per_m2": -2.83, "asymmetry": 0.06, "isotope": "17O", "quadrupole_coupling_size_MHz": 1.75, "highest_NQR_line_MHz": 0.525}, "O2": {"Vzz_1e21_V_per_m2": 1.4, "asymmetry": 0.87, "isotope": "17O", "quadrupole_coupling_size_MHz": 0.864, "highest_NQR_line_MHz": 0.233}}}, "structure": {"cell": {"a": 5.686, "b": 9.694, "c": 3.51}, "sites": [["Na", "4g", 0.0582, 0.3158, 0], ["U", "2b", 0, 0, 0.5], ["O", "4g", 0.211, 0.0543, 0], ["O", "4h", 0.1459, 0.8216, 0.5]], "relaxed_in": "r²SCAN", "starting_structure": "a calculated one from the Materials Project"}, "ground_state": {"method": "r²SCAN", "program": "dft", "energy_above_hull_meV_per_atom": 0, "magnetic_order": "none"}, "notes_on_the_results": {"notes": ["Where the asymmetry is near 1, Vzz's sign and axis say little."]}, "run_times": {"this_property": ["r²SCAN single point with electric field gradients (14 atoms, 192 k-points, 800 eV cutoff): 73 s on 4 vCPUs (AMD EPYC)."]}}